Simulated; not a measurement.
{"property": "charge levels of a point defect", "host": "zinc-blende GaSb", "formula": "GaSb", "space_group": "F-43m", "defect": "Be on a site of Ga", "symbol": "Be_Ga", "method": "The defects' values and the gaps are calculated by DFT, and not measured. The main ones are the hybrid HSE06's, with r²SCAN's beside them where those were obtained. The program is the DFT code, a plane-wave PAW code, at 420 eV, with one mean-value k-point in each supercell. In every functional the cell is held at r²SCAN's lattice, and the host's sites and the distances between them are r²SCAN's. At each charge r²SCAN relaxed many starts in the small cell (sites, bonds made or broken, spins and random moves), and the best of those in the main cell. HSE06 then relaxed the best few at the charges that might be stable, with further starts where a carrier might settle on one atom. In the main cell the lowest states' energies add r²SCAN's change from that k-point to a 2×2×2 mesh. Charged cells have Kumagai and Oba's correction (Phys. Rev. B 89, 195205), by our own code, with the static permittivity. Band edges are the perfect crystal's in the same functional, a hybrid's from a coarse mesh plus r²SCAN's change to a fine one, and they aren't shifted to the measured gap. As a check of the size, r²SCAN's lowest structures were relaxed again in the large cell. There is no spin–orbit coupling, dispersion term or vibrational energy. Each run's spin is collinear and fixed. Open shells with no net spin were tried only on dangling bonds in a covalent crystal, or where some moments had turned over by themselves. Holes on separate anions were mostly tried only with parallel spins, so their net spin is undecided.", "known_error": "Against 60 measured levels of pairs, most of them in Si and none a deep one in an oxide, this method's HSE06 missed by 0.09 eV on average and by at most 0.42, so close levels or spins may be in the wrong order, and 14 of the 60 came out metastable or at or beyond a band's edge. Against 18 measured binding energies HSE06 missed by 0.21 eV on average and by at most 0.74, nearly always binding too strongly. Other functionals' values weren't checked against measurements. Levels in wide-gap oxides and nitrides are probably less sure, since they move with the share of exact exchange. The large cell moved about 95% of r²SCAN's levels and bindings by 0.09 eV or less, though it tends to move a layered host's further. Searching 61 defects again, with three times the random moves, found a lower state in HSE06 for 5 of them, by 0.2 to 0.5 eV, and at 7 of 183 stable charges.", "definitions": "Each charge has the lowest sites, shape and spin that were found for it, so a level may join states on unlike sites. Levels are thermodynamic. Stable charges, structures and unlabelled values are HSE06's. A level at or just beyond an edge is of a localised state, and may lie inside the real gap, above all where HSE06's is too narrow. Another functional's values are for the same charges, from its own valence band, and may lie outside its own gap. They're left out where no such state was obtained in it, or its lowest isn't counted. A state isn't counted if a carrier has over 30% of its weight spread on the far half of the atoms, so shallow, hydrogen-like levels are missing, and such a donor or acceptor shows as charged across the gap. Nor is one in which the host breaks down at an extreme charge, by joining its anions with more holes than the parts bring or by further atoms leaving their sites, though most that have a milder charge's shape do count, as do most pairs with v_O at +2. Such states weren't searched in full. A state's energy is its cell's less the perfect cell's, with its electrons exchanged at the valence band's top and no reservoir for its atoms. Its nearest atoms are in Å from its middle. An atom's moment is the spin in its share of the cell, which can be a neighbour's dangling bond's. A small v is a vacancy.", "notes_with_values_in_HSE06_unless_they_name_another_method": [], "band_gap_eV": {"HSE06": 0.76, "r2SCAN": 0.41}, "stable_charges_in_HSE06": [-1], "charge_transition_levels": [], "states": [{"method": "HSE06, with r²SCAN's change to the finer mesh in its energy", "charge": -1, "stable_for_fermi_levels_eV": [0.0, 0.76], "net_spin_μB": 0, "structure": "One Be lies on a 4-fold site of Ga, with 4 Sb at 2.47 to 2.48 Å.", "energy_eV": {"HSE06": 3691.441}, "of_which_Kumagai_Oba_correction_eV": 0.092, "nearest_atoms": ["Be 0.00 0.00 0.00", "Sb 1.42 1.44 1.42", "Sb -1.44 -1.42 1.42", "Sb 1.42 -1.42 -1.44", "Sb -1.43 1.43 -1.43"]}], "search": {"charges_tried": [-3, -2, -1, 0, 1], "r2SCAN_relaxations_in_the_small_cell": 135, "r2SCAN_relaxations_in_the_main_cell": 5, "HSE06_relaxations": 1}, "host_crystal": {"lattice": "relaxed in r²SCAN", "primitive_cell_Å": ["3.0663 -3.0663 0.0000", "-3.0662 0.0000 -3.0659", "3.0663 3.0663 0.0000"], "atoms_Å": ["Ga 3.0663 3.0663 0.0000", "Sb 1.5332 -1.5332 -1.5330"], "static_permittivity_in_r2SCAN_xx_yy_zz": [16.8, 16.8, 16.8], "supercells": {"small": {"atoms": 64, "nearest_image_Å": 12.3}, "main": {"atoms": 216, "nearest_image_Å": 18.4, "matrix": [[3, 6, 3], [3, 0, 3], [3, 0, -3]], "k_point": [0.23, -0.23, -0.25]}, "large": {"atoms": 384, "nearest_image_Å": 24.5}}}, "run_times": ["search of many r²SCAN relaxations, four at a time, in the small cell, 5 runs (64 atoms): 333 to 1,519 s each on 16 vCPUs (AMD EPYC).", "r²SCAN relaxation, in the main cell, 6 runs: 6 to 12 s each on one H100.", "HSE06 band edges, in the primitive cell (2 atoms): 10 s on 32 vCPUs (AMD EPYC).", "r²SCAN band edges, in the primitive cell, 2 runs (2 atoms): 6 to 26 s each on 32 vCPUs (AMD EPYC).", "HSE06 relaxation, in the main cell, 2 runs: 19 to 22 s each on one H100.", "r²SCAN single point, in the main cell on 2×2×2 k-points, 2 runs: 13 to 14 s each on one H100.", "r²SCAN single point, in the main cell on 2×2×2 k-points: 535 s on 16 vCPUs (AMD EPYC).", "r²SCAN single point, in the main cell: 6 s on one H100.", "r²SCAN relaxation, in the large cell, 2 runs: 14 to 17 s each on one H100."]}